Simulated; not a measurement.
{"formula": "Zr4SnN2S", "space_group": "P-6m2", "property": "relaxed structure and formation energy", "method": {"name": "r²SCAN", "program": "dft", "known_error": "On compounds other than oxides and halides in our tests, it missed measured formation enthalpies by 0.06 eV per atom and volumes by 1.6% on average. Its competing phases and elements may have used any of our builds. Put on one zero, their energies agreed within 0.13 meV per atom in nine of ten, but about one magnetic run in fifty ended in another state."}, "notes": ["A learned potential took the relaxation's first steps, and DFT finished it. No distortion of lower symmetry was looked for, except any that an order of spins or orbitals brings, so the crystal may be unstable against one.", "The values with spin–orbit coupling rest on a further run, with no atom moved. All the others leave it out.", "The hull is built from a list of measured and predicted phases of these elements, in the same method. Most of those were relaxed by a learned potential and then loosely by DFT, which in a few left the potential's cell as it was.", "In our tests the cohesive energies of 22 transition metals missed by 0.4 eV per atom on average, and a compound carries its elements' errors in proportion.", "The states at the Fermi level are averaged over about 0.1 eV.", "A label such as Zr1 counts that element's sites, in the structure's order.", "Our list of phases has no other structure of this formula, so none was compared."], "values": {"formation_energy_eV_per_atom": -1.518, "energy_above_hull_meV_per_atom": 85, "cohesive_energy_eV_per_atom": 6.34, "band_gap_eV": 0.0, "states_at_fermi_level_per_eV_per_atom": 0.5, "unenhanced_sommerfeld_coefficient_mJ_per_K2_per_mol_of_atoms": 1.19, "density_g_per_cm3": 6.97, "volume_Å3_per_atom": 16.19, "magnetic_order": "none", "formation_energy_with_spin_orbit_eV_per_atom": -1.518, "band_gap_with_spin_orbit_eV": 0.0, "states_at_fermi_level_with_spin_orbit_per_eV_per_atom": 0.51, "dimensions_of_bonding": 3, "is_polar": false, "nearest_neighbours_Å": {"Zr–N": 2.28, "Zr–S": 2.66, "Zr–Sn": 3.07}, "neighbours": {"Zr1": "3 N at 2.29 Å, 3 S at 2.66 Å and 10 Zr (3 at 3.09, 6 at 3.37 and 1 at 3.64 Å) [ZrN₃S₃ octahedron, angles 78 to 95°]", "Zr2": "3 N at 2.28 Å, 3 Sn at 3.07 Å and 9 Zr (3 at 3.09 and 6 at 3.37 Å)", "Sn": "6 Zr at 3.07 Å and 6 Sn at 3.37 Å [anticuboctahedron]", "N": "6 Zr (3 at 2.28 and 3 at 2.29 Å)", "S": "6 Zr at 2.66 Å"}, "lowest_mixture_of_other_formulas": [{"formula": "ZrN", "space_group": "P6_3/mmc", "share_of_atoms": 0.5, "formation_energy_eV_per_atom": -1.953, "structure_is_from": "our own calculations"}, {"formula": "Zr5Sn3S", "space_group": "P6_3/mcm", "share_of_atoms": 0.225, "formation_energy_eV_per_atom": -0.984, "structure_is_from": "the Materials Project"}, {"formula": "ZrS", "space_group": "P-6m2", "share_of_atoms": 0.2, "formation_energy_eV_per_atom": -1.859, "structure_is_by_analogy": true}, {"formula": "ZrSn2", "space_group": "Fddd", "share_of_atoms": 0.075, "formation_energy_eV_per_atom": -0.434, "structure_is_from": "the Materials Project"}], "energy_above_that_mixture_meV_per_atom": 85}, "structure": {"cell": {"a": 3.367, "c": 13.187}, "sites": [["Zr", "2g", 0, 0, 0.3619], ["Zr", "2h", "1/3", "2/3", 0.1801], ["Sn", "1a", 0, 0, 0], ["N", "2i", "2/3", "1/3", 0.2702], ["S", "1d", "1/3", "2/3", 0.5]], "relaxed_in": "r²SCAN", "before_relaxation": {"source": "a calculated one from the Open Quantum Materials Database", "space_group": "P-6m2", "cell": {"a": 3.369, "c": 13.245}, "sites": [["Zr", "2g", 0, 0, 0.3622], ["Zr", "2h", "1/3", "2/3", 0.1797], ["Sn", "1a", 0, 0, 0], ["N", "2i", "2/3", "1/3", 0.2691], ["S", "1d", "1/3", "2/3", 0.5]]}}, "notes_on_the_results": {"notes": ["Through its 3 N and 3 S, Zr1 shares a face with 1 Zr, edges with 9 Zr, and corners with 9 Zr (Zr–N/S–Zr 137 to 180°). Through its 3 N, Zr2 shares edges with 3 Zr, and corners with 9 Zr (Zr–N–Zr 95 to 180°). That count leaves out Sn.", "The formation energy is relative to ω-Zr (lower in r²SCAN than its usual form), grey Sn, N₂ molecules and orthorhombic S₈.", "The ZrN in the mixture lies 16 meV per atom below a measured form, which is in space group Fm-3m (COD 1538058).", "No lower state came from starting with parallel spins."]}, "run_times": {"relaxation_and_ground_state": ["The learned potential PET-MAD, first guess at the structure, which DFT may not use (8 atoms): 10 s on 4 vCPUs (Intel Xeon).", "r²SCAN single point, 5 runs (8 atoms): from 9 s (363 k-points, light settings) to 18 s (900 k-points) on 4 vCPUs (AMD EPYC), summing to 60 s.", "r²SCAN relaxation (8 atoms, 363 k-points, 5 steps): 16 s on 4 vCPUs (AMD EPYC).", "r²SCAN relaxation (8 atoms, 900 k-points, 5 steps): 13 s on 16 vCPUs (AMD EPYC).", "r²SCAN single point with band energies (8 atoms, 432 k-points, bands at 148 k-points): 22 s on 4 vCPUs (AMD EPYC).", "r²SCAN single point with density of states (8 atoms, 243 k-points, 1,944-point k-mesh for the density of states): 14 s on 4 vCPUs (AMD EPYC).", "r²SCAN+SOC single point with density of states (8 atoms, 243 k-points, 1,944-point k-mesh for the density of states): 20 s on 16 vCPUs (AMD EPYC).", "Together these used 17 vCPU-minutes."]}}